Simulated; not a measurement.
{"formula": "ZrRhIrIn", "space_group": "F-43m", "property": "Mössbauer parameters", "of": {"nucleus": "193Ir"}, "method": {"name": "r²SCAN", "program": "dft", "known_error": "In our tests its isomer shifts missed 7 measured ones by 0.12 mm/s on average, of a range of 2.5, but none was in an alloy."}, "notes": ["The parameters are for atoms at rest. They are calculated with harder PAW data than usual. Velocities are for the γ ray of 73 keV.", "The hyperfine field rests on the calculated magnetic order, leaves out its orbital and dipolar parts, which can be as large, and isn't given as a value. It has hardly been tested at this nucleus, and may be several times off.", "The isomer shift is against Ir metal, from the density at the nucleus by a straight line that is fitted to the measured shifts of 7 sites. So few sites make the known error itself unsure, and five of them are complex ions, which we calculated in salts of our own choice.", "The values leave out spin–orbit coupling.", "The remaining notes are on the crystal's structure and ground state.", "The magnetic orders were compared without spin–orbit coupling, which is strong on Rh, and can change which is lowest."], "caution": "The crystal's structure or ground state is in some doubt; see the notes after the results.", "values": {"sites": {"Ir": {"isomer_shift_mm_per_s": 0.21, "quadrupole_splitting_mm_per_s": 0, "contact_hyperfine_field_T": null}}}, "structure": {"cell": {"a": 6.492}, "sites": [["Zr", "4a", 0, 0, 0], ["Rh", "4c", 0.25, 0.25, 0.25], ["Ir", "4d", 0.75, 0.75, 0.75], ["In", "4b", 0.5, 0.5, 0.5]], "relaxed_in": "r²SCAN", "starting_structure": "a calculated one from the Alexandria database"}, "ground_state": {"method": "r²SCAN", "program": "dft", "energy_above_hull_meV_per_atom": 39, "magnetic_order": "ferromagnetic", "kind_of_order_is_decided_in_this_method": false}, "notes_on_the_results": {"notes": ["At Ir the calculation gives a contact hyperfine field of +128.3 T, counted as positive along the crystal's net spin moment.", "By Löwdin's projections, Ir's d orbitals hold 8.10 electrons. These counts move charge from anions to cations, so they compare only between sites with like neighbours, and to about 0.03 electron.", "The remaining notes are on the crystal's structure and ground state.", "The crystal lies 39 meV per atom above another structure of this formula, one from Alexandria in space group I-4m2.", "The magnetic order is undecided, since the lowest states are too close to rank with confidence. DFT often gives a metal weak moments that the real one lacks, so this one's may not be real."]}, "run_times": {"this_property": ["r²SCAN single point with electric field gradients (4 atoms, 24×24×24 k-mesh, spin-polarised, 800 eV cutoff): 2.2 min on 16 vCPUs (AMD EPYC).", "r²SCAN single point with electric field gradients (4 atoms, 18×18×18 k-mesh, spin-polarised, 800 eV cutoff): 2.4 min on 4 vCPUs (AMD EPYC).", "r²SCAN single point (4 atoms, 3,456 k-points, spin-polarised): 60 s on 4 vCPUs (AMD EPYC).", "Together these used 49 vCPU-minutes."]}}